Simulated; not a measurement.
{"formula": "Y2Co2In", "space_group": "Immm", "property": "plasma frequency and Fermi velocity", "method": {"name": "r²SCAN", "program": "The DFT code and BoltzTraP2 26.3.1", "known_error": "In our tests on 28 metals, its plasma frequencies missed the measured ones by 13% in the median and were mostly too high, most of all in the magnets Fe and FeSn, at 1.7 and 2.6 times the measured."}, "notes": ["BoltzTraP2 interpolated the bands from 911 irreducible k-points. The sums over the Fermi surface are at 300 K, without spin–orbit coupling. The plasma frequency is Drude's, unscreened. All electrons are taken to have one mean free path λ, which isn't calculated. Correlations that make electrons heavier are left out.", "These are the figures of the magnetic order that is given, and can change much with that order.", "The remaining notes are on the crystal's structure and ground state.", "r²SCAN puts the magnetic metals Cr, Fe and Co too low in energy beside many of their compounds, so one that has been made can seem unstable, most of all where that element is among its competing phases.", "r²SCAN can give a metal moments that are too large, or that the real one lacks, and can choose the wrong order."], "caution": "The crystal's structure or ground state is in some doubt; see the notes after the results.", "structure": {"cell": {"a": 4.278, "b": 5.71, "c": 8.437}, "sites": [["Y", "4i", 0, 0, 0.2953], ["Co", "4g", 0, 0.3072, 0], ["In", "2b", 0, 0.5, 0.5]], "relaxed_in": "r²SCAN", "starting_structure": "a guess, made by putting other elements into another crystal's structure, and relaxing or resizing it with learned potentials"}, "values": {"plasma_frequency_eV": 3.33, "rms_fermi_velocity_1e5_m_per_s": 3.32, "resistivity_times_mean_free_path_1e-16_ohm_m2": 17.4, "lowest_plasma_frequency_eV": 3.1, "highest_plasma_frequency_eV": 3.66, "resistivity_times_mean_free_path_along_best_axis_1e-16_ohm_m2": 16.6, "resistivity_times_mean_free_path_along_worst_axis_1e-16_ohm_m2": 18.8, "spin_polarisation_of_current_percent": 30}, "ground_state": {"method": "r²SCAN", "program": "dft", "energy_above_hull_meV_per_atom": 98, "magnetic_order": "ferromagnetic", "kind_of_order_is_decided_in_this_method": false}, "notes_on_the_results": {"notes": ["The plasma frequency is 3.66 eV along a, 3.22 along c and 3.10 along b, with a root mean square of 3.33.", "The resistivity times λ is 16.6 × 10⁻¹⁶ Ω m² along c, 17.1 along a and 18.8 along b, with a harmonic mean of 17.4.", "The mean plasma frequency is 2.69 eV for the majority spin and 1.97 eV for the minority spin, which add in squares. In these sums the two spins have 0.21 and 0.59 states per eV and atom, with root-mean-square velocities of 5.25 and 2.28 × 10⁵ m/s. With one relaxation time, the current's spin polarisation is 30%, in favour of the majority spin.", "The remaining notes are on the crystal's structure and ground state.", "Another structure of this formula, one built by analogy with a form of Y₂Ni₂In, in space group Cmmm, lies 85 meV per atom below the crystal.", "The magnetic order is undecided, since the lowest states are too close to rank with confidence."]}, "run_times": {"this_property": ["r²SCAN single point with band energies, 5 runs (5 atoms, 1,024 k-points, spin-polarised): from 11 s to 21 s (both of those: bands at 320 k-points) on 16 vCPUs, summing to 84 s.", "BoltzTraP2, band interpolation and Boltzmann transport, 3 runs (5 atoms, 10 bands): from 7 s (136 irreducible k-points) to 10 s (911 irreducible k-points) on 4 vCPUs (AMD EPYC), summing to 25 s.", "Together these used 24 vCPU-minutes."]}}